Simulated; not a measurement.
{"formula": "Sr7H12Br2", "space_group": "P-6", "property": "band gap under pressure", "method": {"name": "r²SCAN, from cells of slightly less and more volume with the shape and atoms relaxed, at 0 K", "program": "dft", "known_error": "In our tests of r²SCAN on nine mostly stiff crystals without moments, the gap's dE/d ln V was on average 1.0 eV from the measured one and its dE/dP 7 meV per GPa, though a soft crystal's error per GPa can be many times that."}, "notes": ["The remaining notes are on the crystal's structure and ground state.", "The gap in r²SCAN is typically 20 to 30% too narrow, by our tests."], "caution": "Some of these results are doubtful; see the notes after them.", "structure": {"cell": {"a": 10.047, "c": 4.003}, "sites": [["Sr", "1a", 0, 0, 0], ["Sr", "3j", 0.4079, 0.1001, 0], ["Sr", "3k", 0.1098, 0.7169, 0.5], ["H", "3j", 0.121, 0.2746, 0], ["H", "3j", 0.4236, 0.3622, 0], ["H", "3k", 0.0501, 0.4396, 0.5], ["H", "3k", 0.2135, 0.1088, 0.5], ["Br", "1c", "1/3", "2/3", 0], ["Br", "1f", "2/3", "1/3", 0.5]], "relaxed_in": "r²SCAN", "starting_structure": "a calculated one from the Materials Project"}, "values": {"gap_slope_with_pressure_meV_per_GPa": 35.1, "gap_slope_with_log_volume_eV": -1.37, "least_direct_gap_slope_with_log_volume_eV": -0.53, "hydrostatic_bulk_modulus_GPa": 38.9}, "ground_state": {"method": "r²SCAN", "program": "dft", "energy_above_hull_meV_per_atom": 0, "band_gap_eV": 4.27, "magnetic_order": "none"}, "notes_on_the_results": {"notes": ["With 2% less and more volume (steps of 0.02 in ln V), and the shape and atoms relaxed, the pressure changes by +0.81 and −0.75 GPa, which is a bulk modulus of 38.9 GPa. Each 1% of volume changes a by 0.35% and c by 0.29%.", "The r²SCAN gap changes by +26 meV when squeezed and by −28 meV when stretched, so dE/d ln V is −1.37 eV and dE/dP is 35.1 meV per GPa.", "The least direct gap changes by +9 meV when squeezed and by −12 meV when stretched, so its dE/d ln V is −0.53 eV and its dE/dP is 13.7 meV per GPa.", "A slope of under 1 eV in the volume is within the method's error, so even its sign is unsure."]}, "run_times": {"this_property": ["r²SCAN relaxation in a fixed cell, 5 runs (21 atoms, 144 k-points): from 7 s (1 step) to 14 s (3 steps) on 16 vCPUs (AMD EPYC), summing to 55 s.", "r²SCAN single point with band energies, 3 runs (21 atoms, 54 k-points): from 10 s (bands at 34 k-points) to 11 s (bands at 37 k-points) on 16 vCPUs (AMD EPYC), summing to 32 s.", "Together these used 23 vCPU-minutes."]}}